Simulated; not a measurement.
{"subject": "A step of wet etching: the Si–O bond of Si(CH₃)(OH)₂–OSiH₃, attacked in water by F⁻, with 3 further water molecules", "context": "The cluster is a free molecule that stands for one site of a low-k organosilicate, with no lattice to hold it. The etchant is met in ammonium fluoride and buffered HF. Clusters and etchants are crossed systematically, so this needn't be a workable etch, and one step's rate isn't a film's etch rate.", "cluster_smiles": "C[Si:1](O)(O)[O:2][SiH3]", "etchant_smiles": "[F-:3]", "numbered_atoms": "1 is the centre, 2 leaves it, and 3 or an atom like it attacks. Protons on N, O, S and halogens are free to move, so the names are of the starting forms.", "total_charge": -1, "method": {"search": "A learned potential (OrbMol-v2), with a correction for the solvent that we fitted to DFT, searched at random for the complexes, intermediates and saddles, with protons passing directly or by way of the other molecules. It kept only paths on which the named etchant breaks the named bond, though a water may bind the centre too, and which leave the cluster's other bonds whole. So an attack by another of the molecules, on another bond or on a capping group may be faster. Most of that search ran on a quicker network that we taught to copy the potential, which then refined the lowest. All structures are closed shells, so no path by way of radicals, or of the solid's own electrons and holes, was searched.", "structures_and_vibrations": "B3LYP-D4 in PySCF, in a C-PCM continuum of water with SMD's radii (but at least 2 Å for metals), then converged the lowest candidates, followed each saddle downhill to both its ends by relaxations in short steps, and gave the vibrations, by differences of its forces. Its basis is def2-SVP on H to F, and def2-TZVP on heavier atoms without the main groups' f functions, with diffuse functions on N, chalcogens and halogens. Every structure, vibration and energy here is from DFT or beyond. ", "energies": "Final energies are single points by PySCF, in the def2-TZVPD basis with density fitting, in SMD's continuum of water at 25 °C, with SMD18's radii for Br and I and at least 2 Å for each metal. Elements past Kr have def2's scalar-relativistic core potentials, and there is no other relativity, no spin–orbit coupling and no counterpoise correction. The second continuum is C-PCM, with 1.2 times the van der Waals radii (1.32 Å for H, and at least 2.4 Å for metals) and no surface tensions. The values in a vacuum are on the same structures. There most ions with two or more negative charges don't bind their last electrons, which only the basis holds in. CCSD(T) is a composite estimate of its basis limit in a vacuum, with ωB97M-V's solvation energy added: Hartree–Fock in quadruple zeta, MP2's correlation extrapolated from triple and quadruple zeta (both by PySCF), and Psi4's DLPNO-CCSD(T) less its local MP2 in triple zeta, with its normal cut-offs, but for a tight one on pairs and looser ones on triples. The bases are jun-cc-pV(n+d)Z for H, B to F and Al to Cl, cc-pwCVnZ for the d block, and aug-cc-pwCVnZ less its highest diffuse shell for the heavier p block, with core potentials from Cu on. The d block's outer cores and the heavier p block's d shells are correlated, and other cores are frozen. On 14 small reactions of ours, the local approximation was 0.014 eV (0.6% of their mean size) from canonical CCSD(T) on average, and at most 0.04 eV (3%), and bound every complex a little too weakly.", "charges_and_bond_orders": "Charges, Wiberg's bond orders (both in intrinsic atomic orbitals) and frontier levels are ωB97M-V's in SMD. Atoms are numbered by their lines in that point's own structure, and angles are in degrees.", "free_energies": "A free energy adds to each method's energy the zero-point and thermal terms of a rigid rotor and harmonic oscillator, with Grimme's free-rotor entropy for soft modes, at 1 mol/L. Each state is the lowest arrangement that was found for it, with no symmetry number or entropy of conformers, so values are for one bond. Changes of conformer and of hydrogen bonds, the moves of protons away from an intermediate's centre or within the reactants' and products' complexes, and a metal's uptake of water are all taken to be fast.", "barriers_and_rates": "The barrier is the largest rise in free energy along the path, from the separate reactants, their complex, or any intermediate that is reached before that rise's top. B3LYP-D4, with estimated thermal terms, judges which minima off the path are so reached. But where such a minimum seemed deep enough to raise the barrier, and its way in lay within about 30 kJ/mol of that top, ωB97M-V at 25 °C settles it for all methods. Every method's barrier is along the path that is lowest by ωB97M-V, which needn't be its own lowest. Rates are Eyring's, with no tunnelling or recrossing. The continuum is that of pure water at 25 °C at every temperature, which is a rough stand-in for a hot or concentrated bath, and its own entropy is counted in the energy. Bringing molecules together costs a gas's entropy here, so a barrier from the separate reactants probably grows too fast with temperature, by roughly 15 kJ/mol in 100 K, and these rates give no reliable activation energy."}, "known_errors": "These calculations missed their check against measurements, in every method. On 31 measured rates of molecules in water, ωB97M-V's barriers are 13 kJ/mol (17%) off on average, which is over a hundredfold in rate. It orders 49 of 53 clearly different pairs of molecules' rates rightly, but its differences are about as far off as the measured ones are large. Against 19 etch rates of Si, Ge and their compounds, each taken as one site's barrier, it's 27 kJ/mol (30%) off, and orders only 16 of 21 clear pairs rightly, so it doesn't predict selectivities. Its 22 activation energies are 30 kJ/mol (51%) too low on average. No molecule tested an oxidation, fluoride's attack on Si, or any bond of Si or Ge but Si–O, and nothing tested HfO₂, ZrO₂, a low-k film or any III–V compound but AlN. For Si–O bonds, ωB97M-V's barriers are 13 kJ/mol (19%) too high on average for four methylsiloxanes with H₃O⁺ and OH⁻, but 30 (30%) too low against six etch rates of silica. In our own tests, three new searches in place of the one, with an earlier and less thorough way of following them up, moved 102 barriers by 4 kJ/mol (6%) on average, 13 of them by over 10, and by at most 26. Converging and vibrating the structures again in a triple-zeta basis on every atom moved 21 smaller cases' barriers by 1.2 kJ/mol (1.4%) on average, and by at most 4. The forces leave out the grid's response. Adding it, on a finer grid, moved 34 structures' free energies by 0.3 kJ/mol on average (0.4% of a typical barrier), and by at most 3.", "separate_reactants": {"about": "The zero of every level is the cluster alone at 1 mol/L, and the etchant together with its waters at 1 mol/L, each in the continuum.", "cluster": {"centre": "Si2", "centre's_charge": 1.86, "centre's_neighbours": [{"atoms": "Si2–O5", "group": "O(Si), which leaves", "length_ang": 1.635, "bond_order": 0.72, "charge": -1.02, "hydrogen_bonds_accepted": 0}, {"atoms": "Si2–C1", "group": "CH₃", "length_ang": 1.839, "bond_order": 0.8, "charge": -0.94, "angle_from_the_leaving_atom": 112}, {"atoms": "Si2–O3", "group": "OH", "length_ang": 1.648, "bond_order": 0.75, "charge": -0.91, "hydrogen_bonds_accepted": 0, "angle_from_the_leaving_atom": 110}, {"atoms": "Si2–O4", "group": "OH", "length_ang": 1.653, "bond_order": 0.74, "charge": -0.92, "hydrogen_bonds_accepted": 0, "angle_from_the_leaving_atom": 104}], "highest_filled_eV": -10.98, "lowest_empty_eV": 0.73}, "etchant_with_its_waters": {"molecules": "F⁻ + 3 H₂O", "highest_filled_eV": -11.043, "imaginary_modes_counted_as_real_per_cm": ["44i"]}}, "mechanism": "associative: the centre takes a new group, and the bond breaks afterwards", "lowest_path_found": [{"point": "the reactants' complex", "molecules": "Si₂CH₈O₃ + F⁻ + 3 H₂O", "free_energy_at_25_C_kJ_per_mol": {"ωB97M-V": 19.3, "PBE0-D3(BJ)": 14.2, "r²SCAN-D4": 9.0, "LC-ωPBE-D3(BJ)": 23.8, "CCSD(T)": 23.7, "ωB97M-V in C-PCM": 13.5}, "energy_without_thermal_terms_by_ωB97M-V_kJ_per_mol": -57.8, "centre": "Si2", "centre's_charge": 1.81, "centre's_neighbours": [{"atoms": "Si2–O5", "group": "O(Si), which leaves", "length_ang": 1.667, "bond_order": 0.66, "charge": -1.02, "hydrogen_bonds_accepted": 1}, {"atoms": "Si2–C1", "group": "CH₃", "length_ang": 1.844, "bond_order": 0.81, "charge": -0.93, "angle_from_the_leaving_atom": 110}, {"atoms": "Si2–O3", "group": "OH", "length_ang": 1.633, "bond_order": 0.8, "charge": -0.95, "hydrogen_bonds_accepted": 0, "angle_from_the_leaving_atom": 108}, {"atoms": "Si2–O4", "group": "OH", "length_ang": 1.641, "bond_order": 0.78, "charge": -0.94, "hydrogen_bonds_accepted": 0, "angle_from_the_leaving_atom": 108}]}, {"point": "saddle 1", "what": "Between the two ends of its descents, Si2–F7 forms.", "unstable_mode_per_cm": "148i", "that_mode_mostly_changes": ["Si2–F7"], "free_energy_at_25_C_kJ_per_mol": {"ωB97M-V": 58.7, "PBE0-D3(BJ)": 65.1, "r²SCAN-D4": 56.4, "LC-ωPBE-D3(BJ)": 68.0, "CCSD(T)": 63.3, "ωB97M-V in C-PCM": 54.7}, "energy_without_thermal_terms_by_ωB97M-V_kJ_per_mol": -8.6, "centre": "Si2", "centre's_charge": 1.81, "centre's_neighbours": [{"atoms": "Si2–O5", "group": "O(Si), which leaves", "length_ang": 1.706, "bond_order": 0.6, "charge": -1.02, "hydrogen_bonds_accepted": 1}, {"atoms": "Si2–C1", "group": "CH₃", "length_ang": 1.859, "bond_order": 0.78, "charge": -0.93, "angle_from_the_leaving_atom": 102}, {"atoms": "Si2–O3", "group": "OH", "length_ang": 1.65, "bond_order": 0.76, "charge": -0.93, "hydrogen_bonds_accepted": 0, "angle_from_the_leaving_atom": 97}, {"atoms": "Si2–O4", "group": "OH", "length_ang": 1.668, "bond_order": 0.72, "charge": -0.92, "hydrogen_bonds_accepted": 0, "angle_from_the_leaving_atom": 96}, {"atoms": "Si2–F7", "group": "F", "length_ang": 2.289, "bond_order": 0.18, "charge": -0.72, "hydrogen_bonds_accepted": 1, "angle_from_the_leaving_atom": 172}], "other_imaginary_modes_counted_as_real_per_cm": ["32i"]}, {"point": "intermediate 1", "what": "an adduct", "molecules": "Si₂CH₈O₃F⁻ + 3 H₂O", "free_energy_at_25_C_kJ_per_mol": {"ωB97M-V": 41.8, "PBE0-D3(BJ)": 47.4, "r²SCAN-D4": 38.8, "LC-ωPBE-D3(BJ)": 52.4, "CCSD(T)": 43.7, "ωB97M-V in C-PCM": 38.5}, "energy_without_thermal_terms_by_ωB97M-V_kJ_per_mol": -40.0, "centre": "Si2", "centre's_charge": 1.8, "centre's_neighbours": [{"atoms": "Si2–O5", "group": "O(Si), which leaves", "length_ang": 1.766, "bond_order": 0.54, "charge": -1.05, "hydrogen_bonds_accepted": 0}, {"atoms": "Si2–C1", "group": "CH₃", "length_ang": 1.875, "bond_order": 0.77, "charge": -0.92, "angle_from_the_leaving_atom": 95}, {"atoms": "Si2–O3", "group": "OH", "length_ang": 1.702, "bond_order": 0.67, "charge": -0.89, "hydrogen_bonds_accepted": 1, "angle_from_the_leaving_atom": 90}, {"atoms": "Si2–O4", "group": "OH", "length_ang": 1.706, "bond_order": 0.66, "charge": -0.87, "hydrogen_bonds_accepted": 1, "angle_from_the_leaving_atom": 90}, {"atoms": "Si2–F7", "group": "F", "length_ang": 1.796, "bond_order": 0.42, "charge": -0.65, "hydrogen_bonds_accepted": 1, "angle_from_the_leaving_atom": 173}]}, {"point": "saddle 2", "what": "Between the two ends of its descents, Si2–O5 breaks.", "unstable_mode_per_cm": "166i", "that_mode_mostly_changes": ["Si2–O5"], "free_energy_at_25_C_kJ_per_mol": {"ωB97M-V": 64.0, "PBE0-D3(BJ)": 66.6, "r²SCAN-D4": 56.5, "LC-ωPBE-D3(BJ)": 74.8, "CCSD(T)": 67.0, "ωB97M-V in C-PCM": 60.1}, "energy_without_thermal_terms_by_ωB97M-V_kJ_per_mol": -15.4, "centre": "Si2", "centre's_charge": 1.84, "centre's_neighbours": [{"atoms": "Si2–O5", "group": "O(Si), which leaves", "length_ang": 2.293, "bond_order": 0.22, "charge": -1.03, "hydrogen_bonds_accepted": 2}, {"atoms": "Si2–C1", "group": "CH₃", "length_ang": 1.86, "bond_order": 0.78, "charge": -0.94, "angle_from_the_leaving_atom": 86}, {"atoms": "Si2–O3", "group": "OH", "length_ang": 1.651, "bond_order": 0.76, "charge": -0.93, "hydrogen_bonds_accepted": 0, "angle_from_the_leaving_atom": 85}, {"atoms": "Si2–O4", "group": "OH", "length_ang": 1.665, "bond_order": 0.73, "charge": -0.91, "hydrogen_bonds_accepted": 0, "angle_from_the_leaving_atom": 81}, {"atoms": "Si2–F7", "group": "F", "length_ang": 1.675, "bond_order": 0.53, "charge": -0.64, "hydrogen_bonds_accepted": 0, "angle_from_the_leaving_atom": 173}]}, {"point": "the products' complex", "molecules": "SiCH₅O₂F + SiH₃O⁻ + 3 H₂O", "free_energy_at_25_C_kJ_per_mol": {"ωB97M-V": 34.3, "PBE0-D3(BJ)": 26.9, "r²SCAN-D4": 17.8, "LC-ωPBE-D3(BJ)": 42.8, "CCSD(T)": 35.6, "ωB97M-V in C-PCM": 27.0}, "energy_without_thermal_terms_by_ωB97M-V_kJ_per_mol": -40.0, "centre": "Si2", "centre's_charge": 1.87, "centre's_neighbours": [{"atoms": "Si2–O5", "group": "O(Si), which leaves", "length_ang": 3.667, "bond_order": 0, "charge": -1.03, "hydrogen_bonds_accepted": 3}, {"atoms": "Si2–C1", "group": "CH₃", "length_ang": 1.838, "bond_order": 0.82, "charge": -0.94}, {"atoms": "Si2–O3", "group": "OH", "length_ang": 1.621, "bond_order": 0.82, "charge": -0.96, "hydrogen_bonds_accepted": 0}, {"atoms": "Si2–O4", "group": "OH", "length_ang": 1.633, "bond_order": 0.79, "charge": -0.95, "hydrogen_bonds_accepted": 0}, {"atoms": "Si2–F7", "group": "F", "length_ang": 1.644, "bond_order": 0.58, "charge": -0.6, "hydrogen_bonds_accepted": 0}]}], "barrier": {"at_25_C_kJ_per_mol": {"ωB97M-V": 64.0, "PBE0-D3(BJ)": 66.6, "r²SCAN-D4": 56.5, "LC-ωPBE-D3(BJ)": 74.8, "CCSD(T)": 67.0, "ωB97M-V in C-PCM": 60.1}, "range_over_the_methods_kJ_per_mol": 18.3, "that_range_as_percent_of_ωB97M-V's_barrier": 29, "by_ωB97M-V_it_runs": "from the separate reactants to saddle 2", "its_parts_by_ωB97M-V_kJ_per_mol": {"energy_in_a_vacuum": -93.1, "the_continuum": 77.7, "zero_point_energy": 17.0, "thermal_enthalpy": -6.4, "minus_T_times_entropy": 68.9}, "the_same_rise_by_the_structures'_B3LYP-D4_kJ_per_mol": 80.3}, "rates": [{"celsius": 25, "barrier_by_ωB97M-V_kJ_per_mol": 64.0, "log10_of_the_rate_per_second_with_1_mol_per_L_of_etchant": {"ωB97M-V": 1.6, "PBE0-D3(BJ)": 1.1, "r²SCAN-D4": 2.9, "LC-ωPBE-D3(BJ)": -0.3, "CCSD(T)": 1.1, "ωB97M-V in C-PCM": 2.3}, "log10_of_the_dilute_rate_constant_from_the_separate_reactants_by_ωB97M-V_L_per_mol_s": 1.6}, {"celsius": 80, "barrier_by_ωB97M-V_kJ_per_mol": 75.9, "log10_of_the_rate_per_second_with_1_mol_per_L_of_etchant": {"ωB97M-V": 1.6, "PBE0-D3(BJ)": 1.3, "r²SCAN-D4": 2.7, "LC-ωPBE-D3(BJ)": 0.0, "CCSD(T)": 1.2, "ωB97M-V in C-PCM": 2.2}}], "net_reaction": {"about": "That bond's reaction with the neutral reagent, between separate molecules in the continuum with no explicit water, each at 1 mol/L but for water, which is pure. Against eight measured equilibria, ωB97M-V's net reactions are 28 kJ/mol (109%) too favourable for the four in which HF replaces a borate's OH, and 6 (47%) off on average for the rest. Against the NBS tables (Wagman et al., J. Phys. Chem. Ref. Data 11, Suppl. 2, 1982), ωB97M-V in SMD hydrates a lone HF 14 kJ/mol (43%) too weakly, and a water 4 kJ/mol (16%) too strongly, which by itself makes the side with HF too high.", "smiles": "C[Si](O)(O)O[SiH3] + F >> C[Si](O)(O)F + O[SiH3]", "free_energy_at_25_C_kJ_per_mol": {"ωB97M-V": -34.7, "PBE0-D3(BJ)": -32.7, "r²SCAN-D4": -36.9, "LC-ωPBE-D3(BJ)": -32.0, "CCSD(T)": -32.4, "ωB97M-V in C-PCM": -31.3}, "energy_without_thermal_terms_by_ωB97M-V_kJ_per_mol": -27.6}, "starts_in_the_search": 9906, "series": ["Si–OSiH₃, with OH or CH₃ on the centre, in which what changes is the number of CH₃ groups on the centre", "Si(OH)₂R–OSiH₃, in which what changes is the group R on the centre", "Si(CH₃)(OH)₂–OSiH₃ with each etchant"], "structures_ang": {"the separate cluster": ["C -0.397 -0.706 -1.971", "Si 0.187 -0.639 -0.228", "O 1.637 -1.423 -0.179", "O -0.876 -1.294 0.856", "O 0.368 0.902 0.288", "Si 0.000 2.008 1.450", "H -0.552 -1.749 -2.290", "H -1.351 -0.166 -2.078", "H 0.341 -0.245 -2.646", "H 2.095 -1.509 0.671", "H -1.137 -2.221 0.750", "H 0.542 1.575 2.761", "H 0.614 3.298 1.059", "H -1.471 2.168 1.558"], "the reactants' complex": ["C 2.122 -1.467 1.634", "Si 0.888 -0.492 0.673", "O 1.653 0.373 -0.482", "O 0.036 0.450 1.712", "O -0.194 -1.507 -0.086", "Si -0.630 -3.096 -0.162", "F 0.339 1.762 -2.160", "O -1.932 1.955 0.625", "O -0.302 3.786 -0.681", "O -1.820 0.358 -1.679", "H 1.623 -2.081 2.402", "H 2.691 -2.139 0.972", "H 2.838 -0.801 2.142", "H 1.137 0.924 -1.152", "H -0.701 1.016 1.353", "H -1.029 -3.587 1.180", "H 0.500 -3.917 -0.661", "H -1.776 -3.201 -1.094", "H -2.074 1.388 -0.168", "H -1.401 2.706 0.265", "H -0.002 3.041 -1.278", "H 0.483 4.035 -0.171", "H -1.034 0.901 -1.957", "H -1.417 -0.406 -1.230"], "saddle 1": ["C -0.309 1.606 0.726", "Si 0.598 0.054 0.251", "O -0.207 -0.998 -0.732", "O 1.735 -0.577 1.295", "O 1.715 0.622 -0.907", "Si 3.351 0.594 -1.043", "F -0.658 -0.865 1.929", "O -2.771 -2.029 -0.374", "O -3.173 -0.689 1.970", "O 0.370 1.532 -3.172", "H -1.390 1.429 0.812", "H -0.139 2.398 -0.019", "H 0.047 1.974 1.702", "H -1.072 -1.369 -0.446", "H 1.263 -0.973 2.048", "H 3.878 -0.793 -1.089", "H 3.701 1.278 -2.313", "H 4.003 1.313 0.081", "H -2.769 -2.983 -0.204", "H -3.058 -1.619 0.480", "H -2.164 -0.738 2.029", "H -3.505 -1.211 2.715", "H 0.839 1.201 -2.374", "H -0.284 0.844 -3.365"], "intermediate 1": ["C -0.711 2.586 0.869", "Si -0.409 0.780 0.463", "O -1.704 -0.324 0.462", "O 1.185 0.219 0.232", "O -0.584 0.996 -1.281", "Si 0.390 1.460 -2.493", "F -0.218 0.355 2.197", "O 1.431 -2.179 -1.084", "O -0.762 -2.979 0.470", "O 0.409 -2.208 2.929", "H -1.704 2.884 0.493", "H 0.025 3.215 0.341", "H -0.660 2.819 1.942", "H -2.124 -0.343 -0.411", "H 1.635 0.012 1.064", "H 1.316 2.557 -2.093", "H -0.440 1.957 -3.624", "H 1.224 0.340 -3.012", "H 1.377 -1.276 -0.684", "H 1.252 -2.043 -2.027", "H -1.190 -2.093 0.499", "H -0.002 -2.834 -0.138", "H 0.213 -1.262 2.761", "H 0.049 -2.641 2.123"], "saddle 2": ["C 0.518 -2.503 -1.265", "Si 0.816 -1.770 0.418", "O -0.486 -1.528 1.403", "O 2.217 -0.925 0.727", "O 0.232 0.235 -0.530", "Si 0.536 0.767 -2.031", "F 1.355 -3.132 1.230", "O 0.553 2.055 1.406", "O -2.314 0.292 0.293", "O -2.051 2.429 2.117", "H -0.464 -2.203 -1.659", "H 0.555 -3.603 -1.221", "H 1.285 -2.169 -1.982", "H -1.174 -0.893 1.109", "H 2.186 -0.026 0.372", "H 1.915 0.423 -2.490", "H -0.406 0.207 -3.045", "H 0.414 2.254 -2.109", "H 0.447 1.368 0.686", "H 1.059 1.611 2.103", "H -1.425 0.386 -0.143", "H -2.357 1.055 0.911", "H -1.082 2.373 1.914", "H -2.328 3.296 1.785"], "the products' complex": ["C 0.360 0.453 -3.770", "Si -0.181 0.297 -2.020", "O 1.059 -0.073 -1.044", "O -1.448 -0.728 -1.925", "O 0.845 0.110 1.496", "Si 2.060 0.692 2.388", "F -0.743 1.760 -1.524", "O -1.535 1.268 1.397", "O -2.388 -1.233 0.527", "O -0.125 -2.335 1.671", "H 0.763 -0.506 -4.134", "H 1.148 1.216 -3.869", "H -0.485 0.737 -4.416", "H 0.978 0.002 -0.023", "H -1.820 -0.961 -1.026", "H 1.658 1.893 3.183", "H 3.228 1.109 1.553", "H 2.577 -0.311 3.369", "H -1.503 1.794 0.583", "H -0.612 0.879 1.475", "H -1.659 -1.748 0.951", "H -2.244 -0.322 0.880", "H 0.291 -1.420 1.673", "H -0.223 -2.574 2.604"]}, "run_times": ["search by a learned potential (OrbMol-v2) plus a model of solvation (24 atoms): 704 s on 32 vCPUs (AMD EPYC).", "convergence of saddles, with the descents to their ends, by B3LYP-D4 in C-PCM water, in PySCF, 2 runs (24 atoms): 513 to 571 s each on 8 vCPUs (Intel Xeon).", "relaxation of the lowest candidates by B3LYP-D4 in C-PCM water, in PySCF, 3 runs (24 atoms): 289 to 327 s each on 8 vCPUs (AMD EPYC, Intel Xeon).", "vibrations by B3LYP-D4 in C-PCM water, in PySCF, 5 runs (24 atoms): 500 to 625 s each on 16 vCPUs (AMD EPYC, Intel Xeon).", "search by a learned potential (OrbMol-v2) plus a model of solvation, 2 runs (10 to 14 atoms): 100 to 170 s each on 16 vCPUs (Intel Xeon).", "relaxation of the lowest candidates by B3LYP-D4 in C-PCM water, in PySCF, 5 runs (2 to 14 atoms): 12 to 193 s each on 4 vCPUs (AMD EPYC, Intel Xeon).", "vibrations by B3LYP-D4 in C-PCM water, in PySCF, 5 runs (2 to 14 atoms): 7 to 393 s each on 4 vCPUs (AMD EPYC, Intel Xeon).", "search by a learned potential (OrbMol-v2) plus a model of solvation, 3 runs (2 to 10 atoms): 11 to 195 s each on 4 vCPUs (AMD EPYC).", "def2-TZVPD single points in PySCF, in four functionals in SMD water, and in ωB97M-V also in C-PCM and a vacuum, 10 runs (2 to 24 atoms): 11 to 949 s each on 4 vCPUs (AMD EPYC, Intel Xeon)."]}